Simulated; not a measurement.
{"formula": "Ba7SbS5", "space_group": "Cmcm", "property": "magnetic ground state among collinear orders", "method": {"name": "r²SCAN+rVV10", "program": "dft", "known_error": "On metals with no moment on V to Ni or in an f shell in our tests, it told rightly whether a magnet has a net moment or is an antiferromagnet in 4 of 7, gave moments to 7 of 18 that have no magnetic order, and made weak magnets' moments several times too large. Its competing phases and elements may have used any of our builds. Put on one zero, their energies agreed within 0.13 meV per atom in nine of ten, but about one magnetic run in fifty ended in another state."}, "notes": ["The moments are spins alone, and a site's is that within a sphere whose radius is about 0.4 of its atom's shortest bond.", "A label such as Ba1 counts that element's sites, in the structure's order.", "The values with spin–orbit coupling rest on a further run, with no atom moved and the spins started along c. All the others leave it out.", "The polarisation is averaged over about 0.1 eV.", "r²SCAN+rVV10 can give a metal moments that are too large, or that the real one lacks, and can choose the wrong order."], "caution": "Some of these results are doubtful; see the notes after them.", "structure": {"cell": {"a": 4.623, "b": 14.902, "c": 26.833}, "sites": [["Ba", "4c", 0, 0.4671, 0.25], ["Ba", "8f", 0, 0.0913, 0.608], ["Ba", "8f", 0, 0.1785, 0.1749], ["Ba", "8f", 0, 0.3644, 0.5346], ["Sb", "4c", 0, 0.7948, 0.25], ["S", "4a", 0, 0, 0], ["S", "8f", 0, 0.2724, 0.0719], ["S", "8f", 0, 0.4577, 0.64]], "relaxed_in": "r²SCAN+rVV10", "starting_structure": "a calculated one from the Alexandria database"}, "values": {"magnetic_order": "ferromagnetic", "kind_of_order_is_decided_in_this_method": false, "net_moment_μB_per_formula_unit": 0.95, "magnetisation_T": 0.024, "site_moments_μB": {"Ba1": 0.08, "Ba3": 0.04}, "spin_polarisation_at_fermi_level_percent": 45, "with_spin_orbit": {"net_spin_moment_μB_per_formula_unit": 0.94}, "without_it_on_the_same_k_points": {"net_spin_moment_μB_per_formula_unit": 0.94}, "list_of_orders": [{"order": "parallel spins", "energy_meV_per_magnetic_atom": 0}, {"order": "no moments", "energy_meV_per_magnetic_atom": 54}]}, "ground_state": {"method": "r²SCAN+rVV10", "program": "dft", "energy_above_hull_meV_per_atom": 27}, "notes_on_the_results": {"notes": ["By their coarse meshes of k-points, the list's energies can be several meV off.", "The magnetic order is undecided, since a rougher run with opposed spins, which are slight within the atomic spheres, ended near or below parallel spins and wasn't followed up. The values are for the lowest of the other states.", "No state is clearly lower than this one, of those found from five collinear starts. The list's distances and energies, per magnetic atom, are from rougher runs with fewer k-points, on the structure relaxed from parallel spins. With the two compared states relaxed and with the full k-points, the best other state lies 45 meV per magnetic atom higher. Most of the moment lies outside the spheres of the atoms that count as magnetic, so these energies aren't couplings between those atoms' spins. One rougher run, whose opposed spins are slight within the atomic spheres, ended 0.5 meV per magnetic atom above parallel spins, and isn't counted among the other states. So parallel spins may lead by less or not at all. The atoms that count as magnetic here are 3/7 of the Ba.", "It isn't a half-metal: the minority spin has a gap of 0.67 eV, but the Fermi level lies 0.13 eV above it.", "The ground state's bands, in r²SCAN+rVV10, touch or overlap only slightly, and that functional can close a real gap."]}}